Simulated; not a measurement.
{"formula": "SrLa2Se4", "space_group": "Fd-3m", "property": "phonon spectrum", "method": {"name": "harmonic phonons by finite displacements in r²SCAN+rVV10", "program": "The DFT code for the forces and phonopy 4.13 for the interpolation, with our own scripts for the force constants and sums", "known_error": "In our tests of r²SCAN on insulators without moments, the highest optical frequency at Γ, without any longitudinal shift, was typically 1.3% from the measured one (91 crystals) and the entropy at 298 K 1.2% (62), with nine in ten within about 6 and 4%, but one soft polar mode was 30% too low."}, "notes": ["The force constants are from frozen waves at 3 distinct wavevectors, on a superlattice that is at least 17 Å across.", "The LO–TO splitting is from Born charges and ε∞ found by perturbation theory with r²SCAN.", "The optical frequencies at Γ are without the shift of the longitudinal modes.", "The sums over the modes are given whether or not the crystal survives to each temperature, and leave out anharmonicity and thermal expansion.", "An instability between the calculated wavevectors could be missed, as could a weak one to a uniform strain.", "The Debye temperature is that of a Debye spectrum with the same mean frequency, and can lie far from the usual one, which rests on the sound waves.", "The dispersion's lines are in the reciprocal axes of the conventional cell, and run from Γ up to the wave that doubles the primitive cell. A point with * is interpolated, which is least sure for the lowest branches, and can make a real mode imaginary. At ζ = 0 the longitudinal modes have their shift for that direction.", "The remaining notes are on the crystal's structure and ground state.", "The gap in r²SCAN+rVV10 is typically 20 to 30% too narrow, by our tests."], "caution": "The crystal's structure or ground state is in some doubt; see the notes after the results.", "structure": {"origin_choice": 2, "cell": {"a": 12.594}, "sites": [["Sr", "8a", 0.125, 0.125, 0.125], ["La", "16d", 0.5, 0.5, 0.5], ["Se", "32e", 0.2615, 0.2615, 0.2615]], "relaxed_in": "r²SCAN+rVV10", "starting_structure": "a guess, made by putting other elements into a known structure and scaling its cell"}, "values": {"has_imaginary_modes": false, "highest_frequency_cm-1": 213, "optical_frequencies_at_gamma_cm-1": [34, 34, 34, 58, 58, 58, 76, 76, 84, 84, 84, 108, 108, 108, 112, 112, 124, 124, 124, 125, 125, 125, 133, 133, 144, 144, 144, 144, 145, 145, 145, 172, 172, 172, 176, 176, 176, 178, 187], "highest_longitudinal_frequency_at_gamma_cm-1": 213, "frequencies_at_zone_boundary_cm-1": {"L": [20, 20, 30, 40, 40, 60, 60, 64, 69, 69, 82, 83, 94, 96, 96, 109, 109, 110, 111, 111, 123, 125, 125, 127, 127, 130, 130, 138, 142, 142, 148, 148, 151, 170, 170, 170, 170, 171, 174, 176, 200, 201], "X": [21, 21, 40, 40, 60, 60, 67, 67, 68, 68, 86, 86, 87, 87, 108, 108, 110, 110, 110, 110, 123, 123, 123, 123, 127, 127, 130, 130, 136, 136, 160, 160, 168, 168, 168, 168, 171, 171, 178, 178, 190, 190]}, "dispersion_cm-1": {"(ζ, 0, 0)": {"ζ = 0": [0, 0, 0, 34, 34, 34, 58, 58, 59, 76, 76, 84, 84, 84, 108, 108, 108, 112, 112, 124, 124, 124, 125, 125, 133, 133, 142, 143, 143, 143, 144, 145, 145, 161, 172, 172, 172, 176, 176, 177, 187, 213], "ζ = 1/2*": [21, 21, 34, 34, 43, 43, 62, 66, 66, 68, 72, 80, 80, 97, 108, 108, 109, 110, 114, 124, 124, 127, 128, 128, 128, 130, 131, 132, 133, 133, 154, 155, 155, 163, 170, 170, 174, 174, 177, 182, 184, 205], "ζ = 1": [21, 21, 40, 40, 60, 60, 67, 67, 68, 68, 86, 86, 87, 87, 108, 108, 110, 110, 110, 110, 123, 123, 123, 123, 127, 127, 130, 130, 136, 136, 160, 160, 168, 168, 168, 168, 171, 171, 178, 178, 190, 190]}, "(ζ, ζ, 0)": {"ζ = 0": [0, 0, 0, 34, 34, 34, 58, 58, 59, 76, 76, 84, 84, 84, 108, 108, 108, 112, 112, 124, 124, 124, 125, 125, 133, 133, 142, 143, 143, 143, 144, 145, 145, 161, 172, 172, 172, 176, 176, 177, 187, 213], "ζ = 1/2*": [17, 33, 38, 39, 40, 59, 59, 62, 64, 68, 75, 81, 93, 103, 105, 106, 108, 110, 111, 115, 117, 124, 127, 127, 130, 131, 131, 131, 139, 144, 148, 151, 159, 161, 170, 170, 171, 172, 177, 185, 188, 202], "ζ = 1": [21, 21, 40, 40, 60, 60, 67, 67, 68, 68, 86, 86, 87, 87, 108, 108, 110, 110, 110, 110, 123, 123, 123, 123, 127, 127, 130, 130, 136, 136, 160, 160, 168, 168, 168, 168, 171, 171, 178, 178, 190, 190]}, "(ζ, ζ, ζ)": {"ζ = 0": [0, 0, 0, 34, 34, 34, 58, 58, 59, 76, 76, 84, 84, 84, 108, 108, 108, 112, 112, 124, 124, 124, 125, 125, 133, 133, 142, 143, 143, 143, 144, 145, 145, 161, 172, 172, 172, 176, 176, 177, 187, 213], "ζ = 1/4*": [14, 14, 32, 39, 39, 43, 62, 62, 66, 66, 70, 79, 93, 93, 109, 109, 109, 112, 112, 119, 124, 125, 125, 128, 128, 132, 132, 138, 138, 143, 149, 149, 151, 162, 171, 171, 173, 173, 174, 181, 188, 209], "ζ = 1/2": [20, 20, 30, 40, 40, 60, 60, 64, 69, 69, 82, 83, 94, 96, 96, 109, 109, 110, 111, 111, 123, 125, 125, 127, 127, 130, 130, 138, 142, 142, 148, 148, 151, 170, 170, 170, 170, 171, 174, 176, 200, 201]}}, "density_of_states": {"bin_width_cm-1": 20, "percent_of_modes": [1, 8, 6, 10, 8, 15, 22, 7, 16, 6, 1]}, "mean_frequency_cm-1": 115, "mean_frequency_by_element_cm-1": {"Sr": 109, "La": 106, "Se": 121}, "debye_temperature_of_the_mean_frequency_K": 221, "widest_gap_cm-1": 0, "zero_point_energy_meV_per_atom": 21.4, "vibrational_free_energy_meV_per_atom": {"50 K": 20, "100 K": 13, "200 K": -14, "298 K": -53, "600 K": -218, "1000 K": -495}, "vibrational_entropy_J_per_K_mol_atoms": {"50 K": 7.4, "100 K": 18.3, "200 K": 33.4, "298 K": 43.0, "600 K": 60.1, "1000 K": 72.8}, "isochoric_heat_capacity_J_per_K_mol_atoms": {"50 K": 11.5, "100 K": 19.5, "200 K": 23.4, "298 K": 24.2, "600 K": 24.8, "1000 K": 24.9}, "isochoric_specific_heat_at_298_K_J_per_g_K": 0.249, "mean_on_site_force_constant_N_per_m": {"Sr": 74, "La": 113, "Se": 78}, "rms_displacement_along_one_axis_at_298_K_Å": {"Sr": 0.137, "La": 0.133, "Se": 0.138}, "rms_displacement_along_one_axis_at_0_K_Å": {"Sr": 0.048, "La": 0.041, "Se": 0.048}}, "ground_state": {"method": "r²SCAN+rVV10", "program": "dft", "energy_above_hull_meV_per_atom": 153, "magnetic_order": "none"}, "notes_on_the_results": {"notes": ["The zone's boundary is listed only where a wave doubles the cell. The softest mode there has 48% of its kinetic energy on Se and 45% on La, and moves the atoms mostly across the wavevector. Se moves furthest.", "The spectrum has no gap wider than 6 cm⁻¹.", "The remaining notes are on the crystal's structure and ground state.", "The crystal lies 153 meV per atom above another structure of this formula, one from the Materials Project in space group I-42d."]}, "run_times": {"this_property": ["r²SCAN+rVV10 single point (14 atoms, 4×4×4 k-mesh): 37 s on 4 vCPUs (Intel Xeon).", "r²SCAN+rVV10 single point, 14 runs: from 26 s to 87 s (both of those: 28 atoms, 32 k-points) on 16 vCPUs, summing to 12 min.", "r²SCAN DFPT permittivity and Born charges with their ground state (14 atoms, 3×3×3 k-mesh, further k-points of its own for the field's response): 41 s on 16 vCPUs (Intel Xeon).", "phonopy, phonon spectrum and thermal properties from given force constants (14 atoms): 2 s on 4 vCPUs (AMD EPYC).", "phonopy, phonon density of states from given force constants (14 atoms): 2 s on 4 vCPUs (AMD EPYC).", "phonopy, phonon dispersion from given force constants (14 atoms): 1 s on 4 vCPUs (AMD EPYC).", "Together these used 3.5 vCPU-hours."]}}